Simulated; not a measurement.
{"formula": "TiCuGa", "space_group": "P-6m2", "property": "electric field gradients and quadrupole couplings", "method": {"name": "r²SCAN", "program": "dft", "known_error": "In our tests on 74 crystals, none a known magnet or with a U, 83 quadrupole couplings lay typically 10% from the measured ones, but small ones can be far off, and in four salts with nearly degenerate d orbitals Fe's Mössbauer splittings were mostly 1.6 to 3 times too large."}, "notes": ["The gradients are for atoms at rest. Vzz is the tensor's principal value of largest size. A coupling is the size of eQVzz/h, for the isotope's tabulated quadrupole moment Q (Stone, IAEA, INDC(NDS)-0833, 2021).", "The gradients are those of the magnetic state, whose order, uneven filling of the orbitals or slight distortion can give a site a gradient or an asymmetry that the structure's symmetry forbids. Where it makes a site's atoms differ, the largest is given. An NQR line leaves out the hyperfine field of that order, which would split it."], "caution": "Some of these results are doubtful; see the notes after them.", "structure": {"cell": {"a": 4.146, "c": 2.897}, "sites": [["Ti", "1a", 0, 0, 0], ["Cu", "1d", "1/3", "2/3", 0.5], ["Ga", "1f", "2/3", "1/3", 0.5]], "relaxed_in": "r²SCAN", "starting_structure": "a calculated one from the Alexandria database"}, "values": {"sites": {"Ti": {"Vzz_1e21_V_per_m2": -6.01, "asymmetry": 0.06, "isotope": "49Ti", "quadrupole_coupling_size_MHz": 35.9, "highest_NQR_line_MHz": 7.69}, "Cu": {"Vzz_1e21_V_per_m2": 2.36, "asymmetry": 0.02, "Vzz_axis": "along c", "isotope": "63Cu", "quadrupole_coupling_size_MHz": 12.6, "highest_NQR_line_MHz": 6.28}, "Ga": {"Vzz_1e21_V_per_m2": 8.58, "asymmetry": 0.01, "isotope": "69Ga", "quadrupole_coupling_size_MHz": 35.5, "highest_NQR_line_MHz": 17.7}}}, "ground_state": {"method": "r²SCAN", "program": "dft", "energy_above_hull_meV_per_atom": 8, "magnetic_order": "antiferromagnetic"}, "notes_on_the_results": {"notes": ["By Löwdin's projections, Cu's d orbitals hold 9.67 electrons, and dxy + dx²−y² − (dxz + dyz)/2 − dz² is −0.06, with z along the axis of Vzz. These counts move charge from anions to cations, so they compare only between sites with like neighbours, and to about 0.03 electron. A positive imbalance makes Vzz more positive, but uneven p orbitals, which aren't counted, often outweigh it.", "At Ti and Ga, a coarser mesh of k-points may change the gradient by up to a quarter, or by 0.04 × 10²¹ V/m² where it is small.", "The remaining notes are on the crystal's structure and ground state.", "The crystal lies 8 meV per atom above another structure of this formula, one built by analogy with a form of HfCuGa, in space group P6_3/mmc.", "DFT often gives a metal weak moments that the real one lacks, so this one's may not be real."]}, "run_times": {"this_property": ["r²SCAN single point with electric field gradients, 2 runs (6 atoms, spin-polarised): 48 s (2,112 k-points) and 85 s (4,480 k-points) on 16 vCPUs (AMD EPYC).", "r²SCAN single point (6 atoms, 2,944 k-points, spin-polarised): 58 s on 16 vCPUs (AMD EPYC).", "Together these used 51 vCPU-minutes."]}}